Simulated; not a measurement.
{"material": "amorphous SiO₂/largely crystalline HfO₂ with an oxide layer of Tm, at 10.9×10¹⁴ cations/cm²", "family": "thinner and thicker dipole layers between amorphous silica and largely crystalline hafnia", "design": {"dopant": "Tm", "codopant": null, "share": 50, "cations": 12}, "added_cations_1e14_per_cm2": {"Tm": 10.88}, "method": "Learned potentials made this structure. NEP89 quenched the two films, and PET-MAD relaxed them, and then, with every mass set to 25 u, melted the middle of the stack at 5000 K, held it at 3200 K for 4.5 ps, cooled it to 1400 K in 9 ps and then to 100 K, and relaxed it. r²SCAN in our DFT code at 500 eV (PAW, Γ point, dipole correction) then relaxed it for up to 12 steps, towards 0.12 eV/Å. Atoms tagged 0 stayed where the potentials put them, and those tagged 2 moved as one body. The undoped stacks' and crystalline oxides' values were calculated beforehand in our DFT code, with the same PAW files. A threshold shift is the vacuum step of a blank, which is the same stack with a layer of HfO₂, less this stack's. The learned potential is poor for open 4f shells, so it melted Lu in place of Tm, and only the DFT relaxation tells the two apart. There Tm is trivalent, with its 4f electrons held in the core, so their levels are left out of the gap. The blank's layer has as many cations as this one. What HSE06 adds to the blank is taken from a blank with eight. No cell was tested for whether bonds still join the silica to the hafnia.", "check_against_measurements": "At this dose the method failed its check. With La, Al and Y, mean shifts from the blank were 0.37 V off, where predicting no shift gives 0.29, though the three came out in the measured order. From the stack with no layer, which wasn't the check's zero, they were 0.20 V off. The measured values were interpolated or scaled from other doses, and the other elements and quantities are unchecked at this one. No measured shift was compared for Tm.", "limits": "There is no silicon channel, gate metal or fixed charge, and the layer was put at the interface by hand. The potentials have no explicit long-range electrostatics. PET-MAD's energies favour large dipoles more than r²SCAN's do, so it probably exaggerates differences between layers. The slab's free faces can set its gap. The melt's height is fixed by an assumed volume for each oxide, which the added thickness mostly repeats.", "note": "This is one small glass. Its step scatters from glass to glass by 0.6 to 1.2 V, depending on the layer, so only the mean of many is a prediction. A state's shares are as our DFT code divides it among the atoms, and another division would give other shares.", "caution": "Some of these results are doubtful; see the notes after them.", "zero_of_the_shifts": "The blank only adds HfO₂ to HfO₂, which should shift nothing, yet its vacuum step lies 0.41 ± 0.05 V from that of the stack with no layer, for an unknown cause. So the zero of these shifts is unsure by about that much, and those from the blank were mostly more negative than the measured ones. This layer's mean shift is negative from the blank and positive from the stack with no layer, so the calculation doesn't show which way it moves a threshold.", "threshold_shift_of_all_cells_V": {"mean": -0.392, "standard_error": 0.08, "cells": 128, "mean_from_the_stack_with_no_layer": 0.018}, "r2SCAN": {"vacuum_step_hafnia_less_silica_eV": -0.758, "slab_gap_eV": 4.076, "highest_filled_state_shares": {"Si": 0.0, "O": 0.95, "Hf": 0.03, "Tm": 0.02}, "lowest_empty_state_shares": {"Si": 0.05, "O": 0.58, "Hf": 0.06, "Tm": 0.32}, "threshold_shift_V": -1.318, "largest_force_left_eV_per_angstrom": 0.077, "dopants": {"Tm": {"effective_coordination_number": 5.11, "oxygen_bond_angstrom": 2.205, "share_of_its_oxygens_on_Si": 0.56, "share_of_its_oxygens_on_Hf": 0.38}}, "Si_O_Si_bridges": 38, "oxygens_on_one_Si": 20, "O_O_bonds": 0}, "structure_from_the_learned_potentials": {"cell_angstrom": [10.5, 10.5, 30.0], "elements": "Si Si Si O O Si O Si O O O O O Si O Si O Si O O O Si O O Si O O O O O Si Si Si O Si Si O Si O O O O Si O Si O O O O O Si Si O O O Si Si O O O Si O O Si O O O O O O O O Hf O O O Hf O O O O O O O O O O O Hf Hf O O O O Hf O Hf Hf Hf Hf Hf O O O O Hf O Hf O Hf Hf O O O O Hf O O Hf O Hf Hf Hf O O Hf Hf O Hf Hf O O O O Hf O O O O O O O O O O Tm Tm Tm O O O O O Tm O Tm Tm O O Tm O Tm Tm Tm O O O Tm O O O O O Tm", "tags": "100000100111101010100010000011111100110000011010001111111110111101101000122212212212222111111221112121211212122211211122211221112212212111221221111111111111111111111111111111", "positions_angstrom": [[4.308, 8.173, 14.84], [4.351, 6.326, 8.586], [2.448, 8.462, 7.738], [2.838, 4.144, 5.898], [7.627, 9.33, 5.04], [5.653, 1.527, 7.487], [4.833, 1.006, 8.79], [7.677, 0.293, 5.734], [6.146, 0.677, 6.168], [9.148, 4.927, 11.382], [5.742, 4.78, 16.756], [3.98, 6.292, 10.139], [4.978, 8.552, 13.395], [7.079, 5.138, 5.84], [7.61, 6.863, 16.306], [1.261, 4.443, 6.147], [2.167, 1.926, 8.588], [0.442, 7.311, 6.088], [2.829, 7.535, 14.679], [1.574, 8.473, 6.354], [0.241, 3.421, 5.346], [9.214, 2.897, 5.663], [0.15, 2.974, 10.034], [8.537, 1.519, 5.004], [8.112, 7.9, 5.67], [5.745, 7.101, 8.428], [7.882, 7.853, 7.291], [10.353, 6.924, 7.539], [10.005, 10.201, 11.556], [5.065, 7.166, 15.848], [0.015, 7.754, 8.974], [8.956, 10.081, 10.168], [8.875, 6.467, 11.025], [8.375, 7.338, 12.268], [7.291, 6.694, 8.28], [4.309, 4.074, 6.576], [2.019, 6.17, 11.825], [6.146, 6.322, 16.795], [3.362, 9.729, 8.086], [4.557, 2.524, 6.888], [8.149, 4.062, 5.278], [8.451, 0.153, 7.152], [8.473, 1.536, 8.02], [9.626, 9.085, 9.095], [3.25, 0.664, 8.951], [7.405, 5.312, 7.432], [1.524, 8.299, 9.048], [3.285, 7.091, 7.652], [7.002, 2.208, 8.09], [9.685, 7.836, 5.236], [5.328, 0.117, 16.293], [9.738, 3.441, 11.414], [7.867, 6.538, 9.75], [3.981, 4.41, 11.949], [0.456, 3.271, 12.505], [9.786, 10.176, 13.225], [3.833, 3.5, 13.261], [8.998, 1.045, 9.466], [8.244, 10.316, 13.671], [4.376, 4.826, 8.011], [3.023, 5.293, 10.996], [3.125, 4.208, 14.54], [2.386, 4.193, 9.972], [1.4, 3.378, 9.006], [0.984, 4.418, 7.767], [2.898, 0.377, 10.511], [5.989, 0.439, 12.369], [9.368, 2.627, 7.26], [10.33, 8.911, 14.091], [7.318, 6.586, 5.106], [1.026, 5.926, 5.51], [5.529, 4.662, 5.65], [9.235, 1.061, 19.293], [3.827, 6.378, 23.174], [6.315, 1.131, 24.933], [3.828, 9.877, 23.176], [4.393, 0.981, 19.486], [6.357, 6.378, 22.976], [1.11, 6.374, 22.997], [5.087, 4.633, 21.32], [6.314, 4.629, 24.93], [3.515, 1.124, 24.994], [5.544, 9.768, 19.231], [8.754, 8.125, 24.996], [1.069, 4.624, 24.953], [6.314, 8.134, 24.926], [9.084, 2.871, 23.182], [5.57, 1.102, 21.219], [1.261, 9.893, 20.873], [9.101, 6.362, 20.642], [0.87, 7.369, 16.814], [7.452, 5.074, 20.459], [2.717, 1.812, 15.892], [6.356, 9.884, 22.972], [2.366, 6.375, 24.577], [4.648, 1.027, 17.435], [3.722, 4.217, 19.344], [5.763, 6.462, 20.552], [10.202, 1.122, 23.477], [1.493, 2.64, 17.358], [7.607, 9.876, 24.561], [10.373, 7.978, 21.365], [1.111, 9.876, 22.996], [0.294, 10.059, 19.075], [0.631, 4.064, 16.266], [2.366, 2.873, 24.576], [8.244, 2.193, 20.566], [10.199, 4.622, 23.479], [2.937, 0.272, 20.616], [7.607, 6.375, 24.564], [2.366, 9.875, 24.577], [9.084, 9.873, 23.18], [2.718, 2.39, 19.137], [6.569, 9.621, 16.604], [6.359, 2.874, 22.974], [6.634, 3.173, 20.88], [5.317, 2.925, 19.34], [0.084, 2.55, 18.827], [7.607, 2.872, 24.563], [3.514, 8.125, 24.993], [4.946, 4.627, 23.457], [0.297, 8.06, 18.538], [1.906, 6.455, 20.85], [1.111, 2.869, 22.994], [3.83, 2.876, 23.178], [6.527, 9.601, 20.926], [7.503, 8.592, 18.136], [2.341, 4.461, 20.787], [4.944, 8.129, 23.455], [4.947, 1.127, 23.457], [6.136, 6.945, 18.371], [1.07, 8.126, 24.954], [8.753, 4.622, 24.994], [5.043, 8.175, 21.391], [10.2, 8.125, 23.479], [8.43, 2.46, 14.841], [8.118, 9.838, 19.677], [8.959, 7.243, 18.778], [1.071, 1.126, 24.954], [8.757, 1.121, 24.995], [7.429, 7.69, 20.801], [9.084, 6.374, 23.184], [3.513, 4.626, 24.992], [10.121, 4.723, 21.417], [8.55, 2.465, 11.834], [6.952, 8.994, 12.498], [10.366, 2.97, 14.624], [4.662, 3.1, 16.003], [0.21, 1.279, 16.216], [10.293, 6.944, 10.353], [0.228, 0.94, 13.666], [5.988, 1.224, 15.313], [4.085, 9.686, 15.59], [9.564, 7.398, 15.581], [0.407, 6.202, 14.413], [7.029, 2.014, 13.294], [4.026, 0.008, 12.333], [8.052, 1.4, 17.83], [2.173, 9.871, 13.13], [0.798, 3.029, 20.776], [9.173, 9.1, 16.995], [1.383, 7.584, 13.126], [1.334, 1.379, 11.812], [8.409, 0.649, 16.034], [7.546, 9.562, 10.618], [5.321, 3.225, 13.836], [0.04, 1.026, 21.299], [1.775, 0.113, 15.167], [1.976, 8.235, 19.856], [0.507, 6.176, 19.513], [3.024, 4.272, 17.419], [3.786, 6.236, 19.773], [3.143, 2.027, 12.826], [2.002, 5.667, 15.8]]}, "structure_after_r2SCAN": {"cell_angstrom": [10.5, 10.5, 30.0], "elements": "Si Si Si O O Si O Si O O O O O Si O Si O Si O O O Si O O Si O O O O O Si Si Si O Si Si O Si O O O O Si O Si O O O O O Si Si O O O Si Si O O O Si O O Si O O O O O O O O Hf O O O Hf O O O O O O O O O O O Hf Hf O O O O Hf O Hf Hf Hf Hf Hf O O O O Hf O Hf O Hf Hf O O O O Hf O O Hf O Hf Hf Hf O O Hf Hf O Hf Hf O O O O Hf O O O O O O O O O O Tm Tm Tm O O O O O Tm O Tm Tm O O Tm O Tm Tm Tm O O O Tm O O O O O Tm", "tags": "100000100111101010100010000011111100110000011010001111111110111101101000122212212212222111111221112121211212122211211122211221112212212111221221111111111111111111111111111111", "positions_angstrom": [[4.34, 7.978, 14.723], [4.351, 6.326, 8.586], [2.448, 8.462, 7.738], [2.838, 4.144, 5.898], [7.627, 9.33, 5.04], [5.653, 1.527, 7.487], [4.844, 0.994, 8.785], [7.677, 0.293, 5.734], [6.146, 0.677, 6.168], [9.218, 4.868, 11.235], [5.798, 4.561, 16.6], [3.989, 6.255, 10.139], [5.02, 8.401, 13.304], [7.079, 5.138, 5.84], [7.638, 6.646, 16.11], [1.261, 4.443, 6.147], [2.173, 1.883, 8.496], [0.442, 7.311, 6.088], [2.876, 7.337, 14.51], [1.574, 8.473, 6.354], [0.241, 3.421, 5.346], [9.214, 2.897, 5.663], [0.199, 2.903, 9.973], [8.537, 1.519, 5.004], [8.112, 7.9, 5.67], [5.745, 7.101, 8.428], [7.882, 7.853, 7.291], [10.353, 6.924, 7.539], [10.048, 10.125, 11.467], [5.08, 6.948, 15.721], [0.039, 7.765, 8.962], [8.994, 10.033, 10.102], [8.897, 6.417, 11.003], [8.403, 7.194, 12.305], [7.291, 6.694, 8.28], [4.309, 4.074, 6.576], [1.976, 5.978, 11.728], [6.192, 6.102, 16.63], [3.362, 9.729, 8.086], [4.557, 2.524, 6.888], [8.149, 4.062, 5.278], [8.451, 0.153, 7.152], [8.473, 1.536, 8.02], [9.716, 9.139, 8.972], [3.256, 0.66, 8.915], [7.405, 5.312, 7.432], [1.562, 8.262, 9.065], [3.285, 7.091, 7.652], [7.002, 2.208, 8.09], [9.685, 7.836, 5.236], [5.37, -0.113, 16.181], [9.802, 3.391, 11.35], [7.888, 6.517, 9.735], [4.06, 4.324, 11.892], [0.519, 3.22, 12.428], [9.832, 10.081, 13.129], [3.876, 3.366, 13.171], [8.968, 1.029, 9.467], [8.287, 10.228, 13.56], [4.376, 4.826, 8.011], [3.069, 5.178, 10.947], [3.161, 4.047, 14.45], [2.48, 4.074, 9.902], [1.433, 3.328, 8.953], [0.984, 4.418, 7.767], [2.901, 0.346, 10.456], [6.026, 0.288, 12.224], [9.368, 2.627, 7.26], [10.351, 8.802, 13.989], [7.318, 6.586, 5.106], [1.026, 5.926, 5.51], [5.529, 4.662, 5.65], [9.293, 0.857, 19.172], [3.934, 6.144, 23.005], [6.422, 0.898, 24.764], [3.934, 9.644, 23.007], [4.445, 0.774, 19.351], [6.464, 6.145, 22.808], [1.217, 6.14, 22.829], [5.175, 4.408, 21.149], [6.421, 4.396, 24.762], [3.622, 0.891, 24.825], [5.566, 9.571, 19.102], [8.861, 7.892, 24.828], [1.176, 4.391, 24.785], [6.421, 7.901, 24.758], [9.191, 2.638, 23.013], [5.605, 0.879, 21.079], [1.33, 9.669, 20.716], [9.201, 6.097, 20.426], [0.983, 7.285, 16.626], [7.547, 4.822, 20.275], [2.725, 1.614, 15.784], [6.463, 9.651, 22.804], [2.473, 6.142, 24.408], [4.678, 0.823, 17.295], [3.804, 4.021, 19.195], [5.855, 6.236, 20.374], [10.309, 0.889, 23.308], [1.506, 2.47, 17.232], [7.714, 9.643, 24.392], [10.468, 7.716, 21.181], [1.218, 9.643, 22.827], [0.365, 9.849, 18.922], [0.67, 3.919, 16.172], [2.473, 2.64, 24.408], [8.26, 1.858, 20.506], [10.306, 4.389, 23.31], [2.965, 0.122, 20.484], [7.714, 6.142, 24.395], [2.473, 9.642, 24.409], [9.19, 9.64, 23.011], [2.744, 2.224, 19.011], [6.618, 9.416, 16.522], [6.466, 2.641, 22.805], [6.706, 2.943, 20.709], [5.371, 2.697, 19.179], [0.118, 2.356, 18.71], [7.714, 2.639, 24.394], [3.621, 7.892, 24.824], [5.052, 4.394, 23.289], [0.398, 7.86, 18.378], [1.98, 6.242, 20.694], [1.218, 2.636, 22.826], [3.937, 2.643, 23.009], [6.593, 9.4, 20.755], [7.588, 8.333, 18.022], [2.46, 4.282, 20.664], [5.051, 7.896, 23.286], [5.054, 0.894, 23.288], [6.207, 6.707, 18.203], [1.177, 7.893, 24.785], [8.86, 4.389, 24.826], [5.159, 7.94, 21.229], [10.307, 7.892, 23.31], [8.441, 2.296, 14.778], [8.185, 9.617, 19.509], [9.077, 6.983, 18.556], [1.178, 0.893, 24.785], [8.864, 0.888, 24.827], [7.518, 7.464, 20.521], [9.191, 6.141, 23.016], [3.62, 4.393, 24.823], [10.256, 4.497, 21.231], [8.633, 2.411, 11.805], [6.975, 8.872, 12.441], [10.356, 2.867, 14.526], [4.685, 2.866, 15.913], [0.213, 1.109, 16.136], [10.284, 7.029, 10.378], [0.268, 0.84, 13.577], [6.024, 0.972, 15.171], [4.118, 9.465, 15.502], [9.59, 7.232, 15.43], [0.449, 6.046, 14.295], [7.07, 1.844, 13.215], [4.039, -0.088, 12.276], [8.077, 1.251, 17.746], [2.192, 9.72, 13.043], [0.989, 2.767, 20.615], [9.209, 8.908, 16.852], [1.392, 7.461, 12.991], [1.337, 1.317, 11.722], [8.428, 0.466, 15.957], [7.636, 9.388, 10.541], [5.347, 3.031, 13.751], [0.115, 0.797, 21.144], [1.75, -0.09, 15.106], [2.076, 8.033, 19.697], [0.625, 5.957, 19.316], [3.088, 4.076, 17.273], [3.884, 6.032, 19.597], [3.169, 1.926, 12.709], [2.069, 5.506, 15.687]]}, "notes_on_the_results": {"known_limit": "Where our DFT code holds a lanthanide's 4f shell in the core, it uses pslibrary's PAW files with an added f projector. That projector was set by agreement with VASP, so a repeat in VASP isn't wholly independent. "}, "run_times": ["melt and quench of 2 cells with the learned potential PET-MAD, 64 runs (174 atoms): 3,238 to 5,021 s each on 4 vCPUs (AMD EPYC).", "r²SCAN relaxation in our DFT code, 128 runs (174 atoms): 156 to 1,093 s each on 16 vCPUs (AMD EPYC, Intel Xeon).", "HSE06 single point in our DFT code, 4 runs (174 atoms): 609 to 1,750 s each on 16 vCPUs (AMD EPYC, Intel Xeon)."]}